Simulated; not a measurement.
{"formula": "AuGe2Se2", "space_group": "C2/m", "property": "band gap", "method": {"name": "HSE06, without phonons or spin–orbit coupling, but for the values that name the coupling", "program": "dft", "known_error": "In our tests HSE06 closed several narrow gaps, of up to 0.3 eV, and an optical one of 0.75 eV. A zero can also be false where the real crystal has a lower symmetry."}, "notes": ["The calculation keeps the crystal's symmetry, so it could miss a gap that needs orbitals or charges to order, or atoms to pair."], "values": {"band_gap_eV": 0.0, "band_gap_with_spin_orbit_eV": 0.0}, "structure": {"cell": {"a": 21.291, "b": 3.58, "c": 6.125, "beta": 102.22}, "sites": [["Au", "4i", 0.2292, 0, 0.3091], ["Ge", "4i", 0.1236, 0, 0.4272], ["Ge", "4i", 0.3097, 0, 0.0489], ["Se", "4i", 0.108, 0, 0.8153], ["Se", "4i", 0.4467, 0, 0.7243]], "relaxed_in": "r²SCAN+rVV10", "starting_structure": "a calculated one from the Alexandria database"}, "ground_state": {"method": "r²SCAN+rVV10", "program": "dft", "energy_above_hull_meV_per_atom": 65, "band_gap_eV": 0.0, "band_gap_with_spin_orbit_eV": 0.0, "magnetic_order": "none"}, "notes_on_the_results": {"notes": ["When HSE06 is made self-consistent with spin–orbit coupling, there is still no gap."]}, "run_times": {"this_property": ["HSE06 single point with band energies (10 atoms, 100 k-points, bands at 9 k-points): 50 s on 16 vCPUs (AMD EPYC).", "r²SCAN+SOC single point with band energies (10 atoms, 120 k-points, with a search for the band edges over many further k-points): 46 s on 16 vCPUs (AMD EPYC).", "HSE06+SOC single point with band energies (10 atoms, 100 k-points, bands at 3 k-points): 4.2 min on 32 vCPUs (AMD EPYC).", "r²SCAN single point (10 atoms, 48 k-points): 11 s on 4 vCPUs (AMD EPYC).", "r²SCAN single point (10 atoms, 405 k-points): 11 s on 16 vCPUs (AMD EPYC).", "r²SCAN single point with band energies (10 atoms, 225 k-points, bands at 264 k-points): 15 s on 16 vCPUs (AMD EPYC).", "Together these used 2.8 vCPU-hours."]}}